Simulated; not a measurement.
{"formula": "SrLa2MgN", "space_group": "P4/mmm", "property": "relaxed structure and formation energy", "method": {"name": "r²SCAN+rVV10", "program": "dft"}, "notes": ["A learned potential took the relaxation's first steps, and DFT finished it. No distortion of lower symmetry was looked for, except any that an order of spins or orbitals brings, so the crystal may be unstable against one.", "The hull is built from a list of measured and predicted phases of these elements, in the same method. Most of those were relaxed by a learned potential and then loosely by DFT, which in a few left the potential's cell as it was.", "The states at the Fermi level are averaged over about 0.1 eV.", "Our list of phases has no other structure of this formula, so none was compared."], "structure": {"cell": {"a": 5.12, "c": 5.424}, "sites": [["Sr", "1a", 0, 0, 0], ["La", "2e", 0, 0.5, 0.5], ["Mg", "1c", 0.5, 0.5, 0], ["N", "1b", 0, 0, 0.5]], "relaxed_in": "r²SCAN+rVV10", "before_relaxation": {"source": "a calculated one from the Alexandria database", "space_group": "P4/mmm", "cell": {"a": 5.12, "c": 5.5}, "sites": [["Sr", "1a", 0, 0, 0], ["La", "2e", 0, 0.5, 0.5], ["Mg", "1c", 0.5, 0.5, 0], ["N", "1b", 0, 0, 0.5]]}}, "values": {"formation_energy_eV_per_atom": -0.61, "energy_above_hull_meV_per_atom": 91, "cohesive_energy_eV_per_atom": 4.01, "band_gap_eV": 0.0, "states_at_fermi_level_per_eV_per_atom": 1.03, "unenhanced_sommerfeld_coefficient_mJ_per_K2_per_mol_of_atoms": 2.42, "density_g_per_cm3": 4.71, "volume_Å3_per_atom": 28.44, "magnetic_order": "none", "dimensions_of_bonding": 3, "is_polar": false, "nearest_neighbours_Å": {"La–N": 2.56, "Sr–N": 2.71, "Sr–Mg": 3.62}, "neighbours": {"Sr": "2 N at 2.71 Å (180° apart), 4 Mg at 3.62 Å and 8 La at 3.73 Å", "La": "2 N at 2.56 Å (180° apart), 4 La at 3.62 Å, 4 Sr at 3.73 Å and 4 Mg at 3.73 Å", "Mg": "4 Sr at 3.62 Å and 8 La at 3.73 Å [cuboctahedron]", "N": "4 La at 2.56 Å and 2 Sr at 2.71 Å [NLa₄Sr₂ octahedron]"}, "lowest_mixture_of_other_formulas": [{"formula": "La3MgN", "space_group": "Pm-3m", "share_of_atoms": 0.444, "formation_energy_eV_per_atom": -0.729, "structure_is_from": "Alexandria"}, {"formula": "La6N5", "space_group": "C2/m", "share_of_atoms": 0.244, "formation_energy_eV_per_atom": -1.466, "structure_is_from": "Alexandria"}, {"formula": "SrMg2", "space_group": "P6_3/mmc", "share_of_atoms": 0.167, "formation_energy_eV_per_atom": -0.115, "structure_is_from": "the Materials Project"}, {"formula": "Sr", "share_of_atoms": 0.144}], "energy_above_that_mixture_meV_per_atom": 91}, "notes_on_the_results": {"notes": ["The formation energy is relative to fcc Sr (ferromagnetic in r²SCAN+rVV10, unlike the real metal; the moments lower that metal by about 8 meV per Sr atom), double hcp La, hcp Mg and N₂ molecules.", "No lower state came from starting with parallel or opposed spins."], "on_the_method": {"known_error": "On compounds with a large volume per atom in our tests, it missed measured formation enthalpies by 0.06 eV per atom and volumes by 1.7% on average. Its competing phases and elements may have used any of our builds. Put on one zero, their energies agreed within 0.13 meV per atom in nine of ten, but about one magnetic run in fifty ended in another state."}}, "run_times": {"relaxation_and_ground_state": ["The learned potential PET-MAD, first guess at the structure, which DFT may not use (5 atoms): 16 s on 4 vCPUs (AMD EPYC).", "r²SCAN+rVV10 single point, 8 runs (5 atoms): from 12 s (320 k-points, light settings) to 23 s (320 k-points, spin-polarised, light settings) on 4 vCPUs (Intel Xeon), summing to 2.2 min.", "r²SCAN+rVV10 single point, 4 runs (10 atoms, spin-polarised, light settings): from 8 s (196 k-points) to 14 s (160 k-points) on 16 vCPUs, summing to 43 s.", "r²SCAN+rVV10 relaxation (5 atoms, 250 k-points, 4 steps): 18 s on 4 vCPUs (Intel Xeon).", "r²SCAN+rVV10 single point with band energies (5 atoms, 320 k-points, bands at 165 k-points): 17 s on 4 vCPUs (Intel Xeon).", "Together these used 24 vCPU-minutes."]}}